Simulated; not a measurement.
{"material": "amorphous B₂O₃ on monolayer MoSe₂", "family": "amorphous insulators on monolayer channels", "design": {"channel": "MoSe2", "host": "B", "guest": null, "share": 0.2, "nitrogen": 0}, "what": "one periodic stack of amorphous B₂O₃ and monolayer MoSe₂, with two interfaces", "formula": "Mo12B62H8O97Se24", "method": "A stack is periodic, with one perfect trigonal prismatic sheet of 12 formula units between the two faces of a film of the insulator. The film was melted and quenched alone by the learned potential PET-MAD, with every mass set to 25 u, and four hydrogens on each face, which extra anions balance (two H₂O in an oxide). Restraints kept it within 21 Å, the anions apart, and each hydrogen on an anion near its face. That potential, with D3's dispersion, laid the sheet on the film and set the stack's height. Then r²SCAN+rVV10 relaxed its atoms for up to about eight steps at Γ, and r²SCAN at one other k-point lined up the sheet and the film's middle by the potentials at their atoms. The insulator's edges are medians over 6 cells of the glass alone, which PET-MAD quenched and r²SCAN relaxed. They are from PBE0 with 1/ε∞ of exact exchange, in one snapshot of PET-MAD's zero-point and 300 K vibrations. The sheet is cut from the 2H crystal, as r²SCAN+rVV10 relaxes that. Its edges are the free sheet's in HSE06, each moved as spin–orbit coupling moves r²SCAN's. The code is our DFT code, but for the crystal, the spin–orbit shifts and the glass's ε∞, which are VASP's.", "check_against_measurements": {"summary": "This method failed its check, against 20 barriers for holes by photoemission on MoS₂ and WS₂ of one or more layers. A change of insulator was 1.31 eV off (root mean square), where 0.5 was allowed and predicting no change gives 1.28. The values were 1.0 eV off, and the worst, one each of TiO₂ and ZnO, 2.5 eV. Three changes of channel on silica were 0.95 eV off, against 0.57. Six conduction edges by internal photoemission were from 0.4 eV too low to 1.4 eV too high. These figures are from before hydrogen was tethered to the anions in the melt. The channel's gap, which the barrier for electrons subtracts, is unchecked, as are the density, the permittivity and the bonds.", "properties": {}}, "caveats": ["The barriers rest on the dipoles of the film's faces, which the potential and the assumed amount of hydrogen set, and the standard errors leave that out. The potential feels no long-range field, and nothing keeps a film unpolarised. So a stack's barriers are for the film's middle, between faces whose own can differ by 2 eV. An insulator that is grown on a sheet may meet it quite differently, and its screening of the sheet's gap isn't included.", "A stack has a gap if r²SCAN gives it over 0.3 eV at its one k-point. The others are averaged in, and the mean is unsound if they are the majority.", "By our own rule, a cell is partly crystallised if its cations' strongest Bragg peak is over half a perfect crystal's. Glassy ones have 0.15 to 0.4 of it, and some lie between.", "The hybrid's gaps of these glasses can miss those of real films by about 2 eV either way. Silica's is 9.9 eV against a measured 8.9 (Afanas'ev and Stesmans, 2000).", "The quick quench leaves defects in some films, such as molecules of water, or silicon with under four anions."], "this_stack": {"electron_barrier_ev": 2.256, "hole_barrier_ev": 6.328, "r2scan_gap_at_one_k_point_ev": 2.005}, "mean_of_all_stacks": {"electron_barrier_ev": 3.11, "hole_barrier_ev": 5.475, "percent_with_a_gap": 100.0}, "partly_crystallised": false, "strongest_bragg_peak_of_the_cations": 0.183, "closest_pair_across_without_hydrogen": {"atoms": "Se–O", "angstrom": 3.04}, "hydrogens_on_no_anion": 0, "oxygens_with_two_or_more_hydrogens": 0, "quench_ps": 14.7, "structure_from_learned_potential": {"lattice_angstrom": [[11.46, 0.0, 0.0], [-5.73, 9.924, 0.0], [0.0, 0.0, 27.106]], "sites_fractional": [["Mo", 0.1491, 0.6685, 0.0631], ["Se", 0.8162, 0.334, 0.0022], ["Se", 0.8157, 0.3348, 0.1243], ["Mo", 0.3154, 0.0006, 0.0631], ["Se", 0.9825, 0.6683, 0.002], ["Se", 0.9821, 0.6671, 0.1244], ["Mo", 0.1493, 0.1672, 0.0638], ["Se", 0.8153, 0.8342, 0.0027], ["Se", 0.8161, 0.8342, 0.1252], ["Mo", 0.3145, 0.5009, 0.0646], ["Se", 0.9825, 0.1668, 0.0028], ["Se", 0.9833, 0.1684, 0.125], ["Mo", 0.4821, 0.8353, 0.0645], ["Se", 0.1497, 0.5009, 0.0025], ["Se", 0.1473, 0.5023, 0.1244], ["Mo", 0.4825, 0.3343, 0.063], ["Se", 0.1485, 0.0008, 0.0024], ["Se", 0.1491, 0.0004, 0.1245], ["Mo", 0.6494, 0.6681, 0.064], ["Se", 0.3153, 0.3351, 0.0028], ["Se", 0.316, 0.3339, 0.1246], ["Mo", 0.816, 0.0007, 0.0642], ["Se", 0.4809, 0.668, 0.0046], ["Se", 0.4822, 0.6682, 0.1256], ["Mo", 0.6492, 0.1675, 0.0634], ["Se", 0.3171, 0.8346, 0.0023], ["Se", 0.3143, 0.8343, 0.1246], ["Mo", 0.8162, 0.5012, 0.0629], ["Se", 0.4828, 0.1676, 0.0021], ["Se", 0.4819, 0.1672, 0.1236], ["Mo", 0.9823, 0.8341, 0.0636], ["Se", 0.6492, 0.5022, 0.0022], ["Se", 0.6499, 0.5006, 0.1234], ["Mo", 0.9828, 0.3346, 0.0637], ["Se", 0.6494, 0.0002, 0.003], ["Se", 0.6496, 0.0022, 0.125], ["B", 0.9997, 0.836, 0.2721], ["B", 0.7026, 0.2431, 0.3573], ["O", 0.6775, 0.6085, 0.327], ["O", 0.3761, 0.505, 0.543], ["B", 0.8745, 0.3323, 0.6922], ["O", 0.7294, 0.0221, 0.7484], ["O", 0.3403, 0.8246, 0.6963], ["O", 0.3405, 0.6742, 0.5813], ["O", 0.769, 0.0444, 0.6147], ["O", 0.3056, 0.9741, 0.5729], ["O", 0.567, 0.8296, 0.6015], ["O", 0.1649, 0.8411, 0.4448], ["O", 0.877, 0.5901, 0.7531], ["O", 0.9253, 0.6922, 0.4475], ["B", 0.5143, 0.5445, 0.8718], ["O", 0.4034, 0.293, 0.2482], ["B", 0.6986, 0.924, 0.5911], ["O", 0.9014, 0.5634, 0.5407], ["B", 0.501, 0.4387, 0.248], ["B", 0.6652, 0.8724, 0.416], ["B", 0.8794, 0.9625, 0.2702], ["O", 0.2172, 0.0924, 0.6161], ["B", 0.8538, 0.7557, 0.6671], ["O", 0.7292, 0.5302, 0.4882], ["O", 0.918, 0.2223, 0.248], ["B", 0.5514, 0.3075, 0.3892], ["O", 0.3291, 0.777, 0.4357], ["B", 0.3413, 0.7627, 0.2522], ["B", 0.305, 0.5426, 0.5738], ["O", 0.8561, 0.4195, 0.662], ["B", 0.0621, 0.3786, 0.5866], ["B", 0.8047, 0.4709, 0.5112], ["O", 0.2133, 0.0148, 0.3662], ["O", 0.0783, 0.1922, 0.7423], ["B", 0.8288, 0.1024, 0.4416], ["B", 0.0484, 0.7514, 0.4224], ["B", 0.1075, 0.037, 0.369], ["O", 0.7546, 0.845, 0.3934], ["O", 0.3797, 0.996, 0.4098], ["O", 0.6151, 0.5208, 0.8576], ["B", 0.445, 0.2028, 0.5165], ["B", 0.9532, 0.3531, 0.3742], ["O", 0.1876, 0.596, 0.7159], ["B", 0.8282, 0.6767, 0.4774], ["O", 0.8111, 0.7721, 0.4987], ["O", 0.9824, 0.924, 0.3709], ["O", 0.1901, 0.4248, 0.2207], ["O", 0.8153, 0.9918, 0.2343], ["O", 0.6778, 0.6584, 0.5685], ["O", 0.8279, 0.2534, 0.3605], ["O", 0.455, 0.3348, 0.8105], ["O", 0.793, 0.3336, 0.2579], ["B", 0.7505, 0.7741, 0.5423], ["O", 0.9925, 0.37, 0.7145], ["B", 0.8449, 0.1633, 0.5893], ["B", 0.5669, 0.5187, 0.3538], ["O", 0.112, 0.7406, 0.6825], ["O", 0.6858, 0.4218, 0.7119], ["O", 0.5239, 0.3259, 0.4945], ["B", 0.5373, 0.4003, 0.6315], ["B", 0.4137, 0.9914, 0.5453], ["O", 0.303, 0.0655, 0.2539], ["B", 0.451, 0.7999, 0.5766], ["O", 0.3826, 0.46, 0.8591], ["O", 0.0537, 0.3227, 0.3802], ["O", 0.8564, 0.2136, 0.4687], ["O", 0.1193, 0.8396, 0.2656], ["O", 0.9856, 0.9436, 0.2584], ["B", 0.6393, 0.8969, 0.7681], ["O", 0.229, 0.2793, 0.8081], ["O", 0.1277, 0.1654, 0.3707], ["O", 0.9179, 0.0025, 0.8091], ["B", 0.0373, 0.1998, 0.3884], ["O", 0.6772, 0.845, 0.8055], ["B", 0.8024, 0.6229, 0.3188], ["O", 0.4434, 0.5053, 0.3458], ["O", 0.6527, 0.2793, 0.3972], ["B", 0.2526, 0.9262, 0.2565], ["B", 0.6683, 0.2058, 0.2659], ["O", 0.6893, 0.4219, 0.7987], ["B", 0.1574, 0.2999, 0.7724], ["O", 0.7033, 0.9909, 0.4415], ["O", 0.5562, 0.0101, 0.697], ["O", 0.836, 0.9586, 0.318], ["B", 0.7998, 0.1031, 0.2436], ["O", 0.9029, 0.8336, 0.7074], ["O", 0.94, 0.6521, 0.8366], ["O", 0.5837, 0.4401, 0.3887], ["O", 0.7668, 0.8955, 0.5555], ["B", 0.1775, 0.5058, 0.26], ["O", 0.9194, 0.7088, 0.6377], ["O", 0.0629, 0.633, 0.6057], ["O", 0.9748, 0.251, 0.6038], ["O", 0.2474, 0.2258, 0.6874], ["O", 0.1758, 0.4259, 0.7658], ["B", 0.3538, 0.3576, 0.826], ["B", 0.7354, 0.4172, 0.6665], ["O", 0.2281, 0.6464, 0.2444], ["B", 0.2961, 0.1997, 0.6463], ["O", 0.5522, 0.6581, 0.8987], ["O", 0.677, 0.09, 0.2486], ["B", 0.1444, 0.138, 0.7176], ["B", 0.2925, 0.8708, 0.4284], ["O", 0.0463, 0.7057, 0.3763], ["O", 0.7644, 0.2084, 0.6979], ["B", 0.6462, 0.6341, 0.6178], ["O", 0.195, 0.4387, 0.597], ["B", 0.4265, 0.174, 0.2474], ["B", 0.9179, 0.3412, 0.2594], ["O", 0.8162, 0.8455, 0.8712], ["O", 0.3428, 0.8861, 0.2501], ["O", 0.0343, 0.4515, 0.2724], ["B", 0.86, 0.9154, 0.3619], ["O", 0.3292, 0.1776, 0.5398], ["O", 0.7715, 0.3472, 0.4993], ["O", 0.0107, 0.4413, 0.5573], ["B", 0.0309, 0.6946, 0.6426], ["O", 0.5264, 0.5364, 0.4779], ["B", 0.2804, 0.0789, 0.5758], ["O", 0.7242, 0.7204, 0.6539], ["B", 0.38, 0.5147, 0.3032], ["B", 0.2133, 0.7171, 0.6981], ["O", 0.3775, 0.6273, 0.4744], ["O", 0.9873, 0.4827, 0.3833], ["B", 0.8057, 0.2494, 0.5072], ["B", 0.9555, 0.5725, 0.3645], ["O", 0.0297, 0.8184, 0.7744], ["O", 0.4655, 0.7767, 0.2602], ["O", 0.1214, 0.0115, 0.7239], ["O", 0.663, 0.4099, 0.6257], ["B", 0.9928, 0.5469, 0.569], ["O", 0.6283, 0.4769, 0.2369], ["B", 0.4166, 0.7309, 0.4412], ["O", 0.5312, 0.5157, 0.6299], ["B", 0.5808, 0.4587, 0.4871], ["B", 0.0187, 0.8868, 0.7354], ["B", 0.6861, 0.0808, 0.7141], ["B", 0.804, 0.8994, 0.8282], ["O", 0.4191, 0.2121, 0.3824], ["B", 0.9481, 0.6873, 0.7886], ["O", 0.4474, 0.515, 0.2586], ["B", 0.4263, 0.5559, 0.4976], ["O", 0.8384, 0.5371, 0.3406], ["O", 0.5087, 0.8274, 0.7506], ["O", 0.5522, 0.2078, 0.2387], ["O", 0.5337, 0.7753, 0.4162], ["O", 0.6249, 0.1924, 0.3172], ["B", 0.5865, 0.4233, 0.8224], ["B", 0.1163, 0.4658, 0.731], ["B", 0.4669, 0.8837, 0.7149], ["O", 0.4848, 0.1076, 0.5171], ["O", 0.888, 0.7239, 0.2887], ["O", 0.9292, 0.1024, 0.4146], ["O", 0.2626, 0.5102, 0.3036], ["B", 0.7522, 0.4782, 0.7554], ["O", 0.7809, 0.1869, 0.5516], ["O", 0.4532, 0.8978, 0.5465], ["O", 0.4295, 0.2759, 0.634], ["B", 0.3398, 0.0764, 0.3861], ["H", 0.2832, 0.4737, 0.211], ["H", 0.5346, 0.8707, 0.2624], ["H", 0.3101, 0.2699, 0.2532], ["H", 0.6507, 0.4056, 0.2337], ["H", 0.9752, 0.73, 0.8578], ["H", 0.9056, 0.0442, 0.7802], ["H", 0.7302, 0.7749, 0.8831], ["H", 0.4801, 0.6763, 0.9043]]}, "structure_after_r2scan": {"lattice_angstrom": [[11.46, 0.0, 0.0], [-5.73, 9.924, 0.0], [0.0, 0.0, 27.106]], "sites_fractional": [["Mo", 0.0739, 0.6407, 0.0702], ["Se", 0.7411, 0.3083, 0.0086], ["Se", 0.7408, 0.3082, 0.1314], ["Mo", 0.2396, 0.974, 0.0697], ["Se", 0.9076, 0.6414, 0.0089], ["Se", 0.907, 0.6408, 0.1316], ["Mo", 0.0737, 0.1405, 0.0698], ["Se", 0.7413, 0.8085, 0.0089], ["Se", 0.7403, 0.8073, 0.1317], ["Mo", 0.2387, 0.4735, 0.0704], ["Se", 0.9068, 0.141, 0.0088], ["Se", 0.9079, 0.1421, 0.1311], ["Mo", 0.4071, 0.8094, 0.0706], ["Se", 0.0738, 0.4746, 0.0087], ["Se", 0.0731, 0.4744, 0.1321], ["Mo", 0.4073, 0.3081, 0.0691], ["Se", 0.0731, 0.9739, 0.0084], ["Se", 0.0739, 0.9745, 0.1315], ["Mo", 0.5744, 0.6417, 0.0699], ["Se", 0.2397, 0.3079, 0.0084], ["Se", 0.2408, 0.3063, 0.1307], ["Mo", 0.7404, 0.9742, 0.0703], ["Se", 0.4054, 0.6417, 0.0101], ["Se", 0.4072, 0.6414, 0.1315], ["Mo", 0.5748, 0.1414, 0.0698], ["Se", 0.2404, 0.8076, 0.0088], ["Se", 0.2396, 0.8082, 0.1317], ["Mo", 0.7405, 0.4744, 0.0699], ["Se", 0.4074, 0.1407, 0.0083], ["Se", 0.4071, 0.1412, 0.1301], ["Mo", 0.9072, 0.8079, 0.0702], ["Se", 0.5746, 0.4754, 0.0083], ["Se", 0.573, 0.4743, 0.1308], ["Mo", 0.9076, 0.3088, 0.07], ["Se", 0.5741, 0.9742, 0.0089], ["Se", 0.5742, 0.9754, 0.1319], ["B", 0.0183, 0.8293, 0.2753], ["B", 0.7214, 0.233, 0.3592], ["O", 0.6967, 0.6082, 0.3366], ["O", 0.3965, 0.5113, 0.5385], ["B", 0.9012, 0.3544, 0.681], ["O", 0.7474, 0.0429, 0.7517], ["O", 0.3787, 0.87, 0.684], ["O", 0.3621, 0.6797, 0.5787], ["O", 0.7929, 0.051, 0.6132], ["O", 0.3255, 0.9929, 0.5731], ["O", 0.5856, 0.8432, 0.5985], ["O", 0.1873, 0.8489, 0.4397], ["O", 0.8705, 0.607, 0.7352], ["O", 0.9491, 0.7016, 0.4463], ["B", 0.5128, 0.5603, 0.8751], ["O", 0.4199, 0.2755, 0.2411], ["B", 0.7181, 0.9331, 0.5883], ["O", 0.9183, 0.5678, 0.538], ["B", 0.5165, 0.416, 0.254], ["B", 0.6943, 0.8849, 0.4153], ["B", 0.9068, 0.9607, 0.2736], ["O", 0.224, 0.1066, 0.6114], ["B", 0.877, 0.7685, 0.6609], ["O", 0.7488, 0.5363, 0.4843], ["O", 0.9327, 0.2047, 0.2555], ["B", 0.5784, 0.3108, 0.393], ["O", 0.3483, 0.7809, 0.4318], ["B", 0.3522, 0.7446, 0.2602], ["B", 0.3268, 0.5489, 0.5698], ["O", 0.842, 0.3946, 0.6451], ["B", 0.0829, 0.3859, 0.5834], ["B", 0.8197, 0.4759, 0.5084], ["O", 0.2432, 0.0236, 0.3614], ["O", 0.0765, 0.2174, 0.7404], ["B", 0.858, 0.1126, 0.4437], ["B", 0.0691, 0.7552, 0.4191], ["B", 0.1364, 0.0428, 0.3688], ["O", 0.7848, 0.8529, 0.3968], ["O", 0.4053, 0.0023, 0.4066], ["O", 0.6112, 0.5512, 0.8491], ["B", 0.4661, 0.2149, 0.5128], ["B", 0.9728, 0.3504, 0.375], ["O", 0.2394, 0.6409, 0.7081], ["B", 0.8488, 0.6832, 0.4746], ["O", 0.8312, 0.7782, 0.4966], ["O", 0.0125, 0.9287, 0.3741], ["O", 0.1997, 0.4145, 0.2276], ["O", 0.8358, 0.9781, 0.2374], ["O", 0.6927, 0.6668, 0.5654], ["O", 0.8478, 0.2456, 0.363], ["O", 0.4433, 0.3914, 0.7956], ["O", 0.8051, 0.3134, 0.263], ["B", 0.7681, 0.7816, 0.5389], ["O", 0.0337, 0.4402, 0.6896], ["B", 0.8651, 0.1707, 0.5881], ["B", 0.5876, 0.5192, 0.3633], ["O", 0.146, 0.7696, 0.6735], ["O", 0.6887, 0.4138, 0.6998], ["O", 0.5403, 0.3297, 0.486], ["B", 0.537, 0.4074, 0.6266], ["B", 0.4286, 0.0023, 0.544], ["O", 0.3145, 0.0467, 0.2524], ["B", 0.4675, 0.8083, 0.5739], ["O", 0.3785, 0.4722, 0.8658], ["O", 0.0754, 0.3236, 0.382], ["O", 0.8807, 0.2239, 0.4701], ["O", 0.1322, 0.8221, 0.2691], ["O", 0.0152, 0.9439, 0.2636], ["B", 0.6474, 0.918, 0.7684], ["O", 0.2145, 0.3173, 0.8099], ["O", 0.155, 0.17, 0.373], ["O", 0.9165, 0.9857, 0.8041], ["B", 0.0647, 0.2038, 0.3915], ["O", 0.6721, 0.8575, 0.8063], ["B", 0.8174, 0.6201, 0.3216], ["O", 0.4623, 0.4975, 0.3548], ["O", 0.68, 0.2837, 0.3978], ["B", 0.2659, 0.9088, 0.2591], ["B", 0.68, 0.1838, 0.2695], ["O", 0.6749, 0.4656, 0.7824], ["B", 0.1517, 0.3289, 0.7693], ["O", 0.7317, 0.0023, 0.4415], ["O", 0.6006, 0.051, 0.6919], ["O", 0.8667, 0.9652, 0.3216], ["B", 0.8157, 0.0862, 0.2476], ["O", 0.9348, 0.8664, 0.6949], ["O", 0.9598, 0.6318, 0.8152], ["O", 0.6076, 0.4439, 0.4012], ["O", 0.7836, 0.903, 0.5522], ["B", 0.1895, 0.4896, 0.2687], ["O", 0.9402, 0.7163, 0.6328], ["O", 0.0824, 0.6385, 0.602], ["O", 0.9956, 0.2592, 0.6017], ["O", 0.2314, 0.2381, 0.6812], ["O", 0.1726, 0.4543, 0.7579], ["B", 0.3446, 0.394, 0.8243], ["B", 0.7303, 0.4048, 0.6532], ["O", 0.2352, 0.6306, 0.2562], ["B", 0.2916, 0.2124, 0.6434], ["O", 0.5551, 0.662, 0.9079], ["O", 0.6914, 0.0699, 0.2522], ["B", 0.1416, 0.1603, 0.7167], ["B", 0.3146, 0.8769, 0.4239], ["O", 0.0631, 0.7013, 0.3746], ["O", 0.8277, 0.236, 0.7045], ["B", 0.661, 0.6415, 0.6143], ["O", 0.2162, 0.4445, 0.5927], ["B", 0.4391, 0.1539, 0.2453], ["B", 0.9303, 0.3221, 0.2666], ["O", 0.8092, 0.8504, 0.8717], ["O", 0.358, 0.8698, 0.2562], ["O", 0.0446, 0.4306, 0.2832], ["B", 0.8897, 0.9191, 0.3646], ["O", 0.3586, 0.2001, 0.5398], ["O", 0.7839, 0.35, 0.499], ["O", 0.0307, 0.4473, 0.5539], ["B", 0.0557, 0.7096, 0.6365], ["O", 0.5482, 0.5463, 0.4728], ["B", 0.3007, 0.0982, 0.5744], ["O", 0.7433, 0.7226, 0.6507], ["B", 0.3946, 0.4962, 0.3108], ["B", 0.2543, 0.7564, 0.6882], ["O", 0.4212, 0.6597, 0.4763], ["O", 0.0007, 0.4779, 0.3856], ["B", 0.8236, 0.2562, 0.5072], ["B", 0.9718, 0.5667, 0.364], ["O", 0.039, 0.8243, 0.7642], ["O", 0.4753, 0.754, 0.2669], ["O", 0.1295, 0.0409, 0.7301], ["O", 0.6551, 0.4054, 0.6144], ["B", 0.0106, 0.5514, 0.5656], ["O", 0.648, 0.4572, 0.2522], ["B", 0.4465, 0.7492, 0.4382], ["O", 0.5417, 0.5281, 0.6268], ["B", 0.5996, 0.4626, 0.4738], ["B", 0.0336, 0.909, 0.7303], ["B", 0.7245, 0.1106, 0.7147], ["B", 0.7995, 0.8991, 0.8278], ["O", 0.4488, 0.2204, 0.3802], ["B", 0.9559, 0.6896, 0.7723], ["O", 0.4584, 0.4862, 0.2676], ["B", 0.4557, 0.5718, 0.4949], ["O", 0.8556, 0.5317, 0.3396], ["O", 0.5234, 0.8597, 0.7454], ["O", 0.5654, 0.1859, 0.2421], ["O", 0.5606, 0.7953, 0.4115], ["O", 0.6379, 0.1702, 0.3216], ["B", 0.5765, 0.4688, 0.8089], ["B", 0.1455, 0.5093, 0.7182], ["B", 0.5002, 0.9243, 0.7072], ["O", 0.4989, 0.1142, 0.5138], ["O", 0.8976, 0.7245, 0.2918], ["O", 0.9633, 0.1102, 0.4213], ["O", 0.2777, 0.4923, 0.3113], ["B", 0.7448, 0.4952, 0.74], ["O", 0.7974, 0.1934, 0.5517], ["O", 0.4619, 0.9043, 0.5454], ["O", 0.4275, 0.2893, 0.6365], ["B", 0.3687, 0.0842, 0.382], ["H", 0.2864, 0.4708, 0.2126], ["H", 0.5472, 0.8471, 0.2661], ["H", 0.3264, 0.2554, 0.2415], ["H", 0.6742, 0.3906, 0.2439], ["H", 0.0128, 0.6961, 0.8402], ["H", 0.9049, 0.0392, 0.7792], ["H", 0.724, 0.7875, 0.887], ["H", 0.485, 0.6637, 0.9274]]}, "definitions": "The barrier for holes is the channel's valence edge less the insulator's, and that for electrons is the insulator's conduction edge less the channel's. By our own rule, the glass's valence edge passes over one filled level for every 20 anions, which in oxides usually puts it 0.2 to 0.7 eV under the highest, and with nitrogen can put it further. Its conduction edge passes over up to as many empty levels that are spread over fewer than ten atoms.", "run_times": ["r²SCAN and HSE06 on the channel in our DFT code, 2 runs (3 to 12 atoms): 10 to 58 s each on 16 vCPUs (AMD EPYC).", "melt, quench and vibrations of the glass with PET-MAD, 6 runs (130 atoms): 1,594 to 1,760 s each on 4 vCPUs (Intel Xeon).", "r²SCAN relaxation of the glass in our DFT code, 6 runs (130 atoms): 505 to 1,236 s each on 16 vCPUs (AMD EPYC, Intel Xeon).", "levels of the glass in our DFT code, once with HSE06 and twice with dielectric-dependent PBE0, 6 runs (130 atoms): 222 to 370 s each on 16 vCPUs (AMD EPYC, Intel Xeon).", "melt and quench of the film with PET-MAD, 16 runs (167 atoms): 1,559 to 3,298 s each on 4 vCPUs (AMD EPYC, Intel Xeon).", "relaxation of the sheet on the film with PET-MAD and D3, 16 runs (203 atoms): 794 to 1,612 s each on 4 vCPUs (AMD EPYC).", "r²SCAN+rVV10 relaxation of the stack in our DFT code, 16 runs (203 atoms): 76 to 154 s each on 16 vCPUs (AMD EPYC, Intel Xeon)."]}